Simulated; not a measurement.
{"formula": "Sr4Fe2WMoO12", "space_group": "P-1", "property": "effective masses", "method": {"name": "r²SCAN+U without spin–orbit coupling or phonons, as the bare bands' conductivity masses, averaged over each edge's carriers at 300 K", "program": "The DFT code and BoltzTraP2 26.3.1", "known_error": "We have no test on magnets, whose masses depend strongly on the functional and the U."}, "notes": ["A carrier's mass is the harmonic mean over directions.", "The distance to the next band is the least at one k-point, among the states within 0.1 eV of the edge.", "Spin–orbit coupling on its heavy atoms can change the masses markedly.", "The moments are held in their order, which a real crystal may have lost at 300 K. Another order, even of nearly the same energy, can halve or double a heavy mass.", "Values are capped at 50 mₑ. A heavier mass is only rough, and the interpolation's noise can make it far too light.", "The calculated cell is nearly 4 copies of a smaller one. That folds the bands, so the next band can be the same one, brought from another wavevector.", "These masses can depend strongly on the U, and with the same U two codes differed by a quarter in one of our tests. Real carriers in such a crystal may hop as small polarons, which are left out.", "The remaining notes are on the crystal's structure and ground state.", "The gap in r²SCAN+U may be too narrow, but a U on Mo or W can also open a gap in a crystal that is really a metal.", "r²SCAN+U can choose the wrong magnetic order, or give one to a crystal that really has none."], "caution": "Some of these results are doubtful; see the notes after them.", "values": {"electron_mass_mₑ": 1.7, "electron_masses_by_direction_mₑ": {"at 3° from a": 0.61, "at 10° from the normal to the ac plane": 6.9, "normal to the ab plane": "over 50"}, "electron_density_of_states_mass_mₑ": 2.8, "effective_density_of_conduction_states_at_300_K_per_cm3": 1.2e+20, "distance_to_the_next_conduction_band_of_its_spin_eV": 0.47, "hole_mass_mₑ": 1.9, "hole_masses_by_direction_mₑ": {"at 15° from the normal to the ac plane": 0.87, "at 12° from a": 2.2, "normal to the ab plane": "over 50"}, "hole_density_of_states_mass_mₑ": 5.2, "effective_density_of_valence_states_at_300_K_per_cm3": 3e+20, "distance_to_the_next_valence_band_of_its_spin_eV": 0.05}, "structure": {"cell": {"a": 5.577, "b": 5.627, "c": 9.659, "alpha": 89.69, "beta": 73.44, "gamma": 60.22}, "sites": [["Sr", "2i", 0.2462, 0.3732, 0.1329], ["Sr", "2i", 0.2526, 0.8708, 0.6183], ["Fe", "2i", 0.494, 0.7553, 0.2572], ["W", "1a", 0, 0, 0], ["Mo", "1g", 0, 0.5, 0.5], ["O", "2i", 0.2436, 0.326, 0.628], ["O", "2i", 0.2444, 0.8263, 0.119], ["O", "2i", 0.2129, 0.655, 0.8678], ["O", "2i", 0.22, 0.1288, 0.361], ["O", "2i", 0.2678, 0.1097, 0.8936], ["O", "2i", 0.2885, 0.5931, 0.3829]], "relaxed_in": "r²SCAN+U (U = 2.5 eV on Fe, 3 eV on W and 2.7 eV on Mo)", "starting_structure": "a calculated one from the Materials Project"}, "ground_state": {"method": "r²SCAN+U", "program": "dft", "energy_above_hull_meV_per_atom": 1, "magnetic_order": "antiferromagnetic"}, "notes_on_the_results": {"notes": ["Electrons: 0.61 mₑ at 3° from a, 6.91 at 10° from the normal to the ac plane and 710 normal to the ab plane, with a harmonic mean of 1.68. Their density-of-states mass, with all bands and valleys, is 2.83 mₑ. At the edge's own wavevector, the next band of its spin lies 0.55 eV higher. Among the states within 0.1 eV of the edge, that vertical distance falls to about 0.47 eV.", "Holes: 0.87 mₑ at 15° from the normal to the ac plane, 2.19 at 12° from a and over 520 normal to the ab plane, with a harmonic mean of 1.86. Their density-of-states mass, with all bands and valleys, is 5.22 mₑ. At the edge's own wavevector, the next band of its spin lies 0.92 eV lower. Among the states within 0.1 eV of the edge, that vertical distance falls to about 0.05 eV.", "The real crystal may be a metal, without these band edges."]}, "run_times": {"this_property": ["r²SCAN+U single point with band energies, 5 runs (40 atoms, 84 k-points, spin-polarised): from 1.8 min (bands at 68 k-points) to 4.5 min (bands at 320 k-points) on 16 vCPUs (AMD EPYC), summing to 16 min.", "BoltzTraP2, band interpolation and Boltzmann transport (40 atoms, 6 bands, 596 irreducible k-points): 8 s on 4 vCPUs (AMD EPYC).", "Together these used 4.2 vCPU-hours."]}}